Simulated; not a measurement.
{"formula": "In2PuO6", "space_group": "P4_2/mnm", "property": "magnetic ground state among collinear orders", "method": {"name": "r²SCAN", "program": "dft", "known_error": "On compounds of Ce, Yb and the actinides in our tests, it told rightly whether a magnet has a net moment or is an antiferromagnet in 29 of 41, and gave moments to 30 of 43 that have no magnetic order."}, "notes": ["The moments are spins alone, and a site's is that within a sphere whose radius is about 0.4 of its atom's shortest bond.", "A label such as O1 counts that element's sites, in the structure's order.", "The values with spin–orbit coupling rest on a further run, with no atom moved and the spins started along c. All the others leave it out. A small change in an actinide's spin doesn't show that the coupling matters little.", "A partly filled 5f shell has several states in r²SCAN, and a calculation can end in one that is up to 0.1 eV per atom above the lowest, with another gap and another ranking of the magnetic orders.", "The moments on plutonium are the spins alone, without the orbital moment, which opposes the spin and is usually as large or larger. The real moments on plutonium, and their order, may be quite different, or they may vanish.", "r²SCAN puts the filled 5f levels of plutonium too high and the empty ones too low, so the real gap may be much wider than r²SCAN's, as it was by 1.5 to 2 eV in our tests of three dioxides.", "With spin–orbit coupling a gap in r²SCAN is usually too narrow, so it needn't be nearer the real one than the gap without."], "caution": "Some of these results are doubtful; see the notes after them.", "values": {"magnetic_order": "ferromagnetic", "kind_of_order_is_decided_in_this_method": true, "net_moment_μB_per_formula_unit": 2.0, "magnetisation_T": 0.19, "site_moments_μB": {"Pu": 2.14, "O1": -0.05, "O2": -0.1}, "with_spin_orbit": {"sizes_of_spin_moments_μB": {"Pu": 1.96}, "net_spin_moment_μB_per_formula_unit": 1.89}, "without_it_on_the_same_k_points": {"sizes_of_spin_moments_μB": {"Pu": 2.14}, "net_spin_moment_μB_per_formula_unit": 2.0}, "list_of_orders": [{"order": "parallel spins", "energy_meV_per_magnetic_atom": 0}, {"order": "spins opposed in none of the Pu–Pu pairs at 4.95 Å and half at 6.04 Å", "energy_meV_per_magnetic_atom": 1.6}, {"order": "spins opposed in half of the Pu–Pu pairs at 4.95 Å and half at 6.04 Å", "energy_meV_per_magnetic_atom": 1.8}, {"order": "spins opposed in all of the Pu–Pu pairs at 4.95 Å and half at 6.04 Å", "energy_meV_per_magnetic_atom": 2.5}]}, "structure": {"cell": {"a": 4.954, "c": 9.839}, "sites": [["In", "4e", 0, 0, 0.3349], ["Pu", "2a", 0, 0, 0], ["O", "4f", 0.2988, 0.2988, 0], ["O", "8j", 0.3087, 0.3087, 0.3405]], "relaxed_in": "r²SCAN", "starting_structure": "a calculated one from the Alexandria database"}, "ground_state": {"method": "r²SCAN", "program": "dft", "energy_above_hull_meV_per_atom": 77}, "notes_on_the_results": {"notes": ["By their coarse meshes of k-points, the list's energies can be several meV off.", "This is the lowest state found from six collinear starts. The list's distances and energies, per Pu, are from rougher runs with fewer k-points, on the structure relaxed from parallel spins. With the full k-points, and relaxed only where that promised a gain, the best other state of short period (spins opposed in all of the pairs at 4.95 Å and half at 6.04 Å) lies 2.6 meV per Pu higher. An order that turns over less often, as with two layers up and two down, or unevenly, as with one spin in four, lies closer to parallel spins, at +1.6 meV per Pu with the full k-points, but isn't counted as the best other state. At least one more order whose period is longer than the shortest in its direction lies closer too, and isn't counted either. The list leaves out further states, from +3.2 up."]}}